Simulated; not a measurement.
{"formula": "PdPt6Zn5", "space_group": "Immm", "property": "relaxed structure and formation energy", "method": {"name": "r²SCAN", "program": "our DFT code", "known_error": "On alloys and other crystals with few anions or none in our tests, it missed measured formation enthalpies by 0.05 eV per atom and volumes by 1.5% on average. Its competing phases and elements may have used any of our builds. Put on one zero, their energies agreed within 0.13 meV per atom in nine of ten, but about one magnetic run in fifty ended in another state."}, "notes": ["A learned potential took the relaxation's first steps, and DFT finished it. No distortion of lower symmetry was looked for, except any that an order of spins or orbitals brings, so the crystal may be unstable against one.", "The values with spin–orbit coupling rest on a further run, with no atom moved. All the others leave it out. In our tests on six compounds, our DFT code and VASP differed by 0.01 eV per atom on average in the coupling's effect on the formation energy.", "The hull is built from a list of measured and predicted phases of these elements, in the same method. Most of those were relaxed by a learned potential and then loosely by DFT, which in a few left the potential's cell as it was.", "In our tests the cohesive energies of 22 transition metals missed by 0.4 eV per atom on average, and a compound carries its elements' errors in proportion.", "The states at the Fermi level are averaged over about 0.1 eV.", "A label such as Pt1 counts that element's sites, in the structure's order.", "The formation energy is relative to fcc Pd (ferromagnetic in r²SCAN, unlike the real metal; the moments lower that metal by about 10 meV per Pd atom), fcc Pt and hcp Zn.", "Our list of phases has no other structure of this formula, so none was compared."], "values": {"formation_energy_eV_per_atom": -0.548, "energy_above_hull_meV_per_atom": 0, "cohesive_energy_eV_per_atom": 4.34, "band_gap_eV": 0.0, "states_at_fermi_level_per_eV_per_atom": 0.33, "unenhanced_sommerfeld_coefficient_mJ_per_K2_per_mol_of_atoms": 0.78, "density_g_per_cm3": 15.48, "volume_Å3_per_atom": 14.34, "magnetic_order": "none", "formation_energy_with_spin_orbit_eV_per_atom": -0.518, "band_gap_with_spin_orbit_eV": 0.0, "states_at_fermi_level_with_spin_orbit_per_eV_per_atom": 0.34, "dimensions_of_bonding": 3, "is_polar": false, "nearest_neighbours_Å": {"Pt–Zn": 2.61, "Pd–Zn": 2.73}, "neighbours": {"Pd": "4 Zn at 2.73 Å and 8 Pt (4 at 2.75 and 4 at 2.79 Å) [cuboctahedron]", "Pt1": "6 Zn (2 at 2.61, 2 at 2.65 and 2 at 2.67 Å), 2 Pd at 2.79 Å and 4 Pt at 2.85 Å [cuboctahedron]", "Pt2": "7 Zn at 2.64 to 2.76 Å, 1 Pd at 2.75 Å and 4 Pt (2 at 2.79 and 2 at 2.85 Å) [cuboctahedron]", "Zn1": "8 Pt (4 at 2.61 and 4 at 2.64 Å) and 4 Zn at 2.88 Å [cuboctahedron]", "Zn2": "8 Pt (4 at 2.64, 2 at 2.65 and 2 at 2.66 Å) and 4 Zn (2 at 2.87 and 2 at 2.88 Å) [cuboctahedron]", "Zn3": "8 Pt (2 at 2.67, 2 at 2.70 and 4 at 2.76 Å), 2 Pd at 2.73 Å and 2 Zn at 2.87 Å [cuboctahedron]"}, "lowest_mixture_of_other_formulas": [{"formula": "PtZn", "space_group": "P4/mmm", "share_of_atoms": 0.625, "formation_energy_eV_per_atom": -0.632, "structure_is_from": "the Materials Project"}, {"formula": "Pt3Zn", "space_group": "Pm-3m", "share_of_atoms": 0.25, "formation_energy_eV_per_atom": -0.364, "structure_is_from": "the Materials Project"}, {"formula": "Pd2Zn", "space_group": "Pnma", "share_of_atoms": 0.125, "formation_energy_eV_per_atom": -0.48, "structure_is_from": "the Materials Project"}], "energy_above_that_mixture_meV_per_atom": -1}, "structure": {"cell": {"a": 4.024, "b": 7.176, "c": 11.915}, "sites": [["Pd", "2a", 0, 0, 0], ["Pt", "4h", 0, 0.2312, 0.5], ["Pt", "8l", 0, 0.262, 0.169], ["Zn", "2d", 0.5, 0, 0.5], ["Zn", "4i", 0, 0, 0.3265], ["Zn", "4j", 0.5, 0, 0.155]], "relaxed_in": "r²SCAN", "before_relaxation": {"source": "a calculated one from the Alexandria database", "space_group": "Immm", "cell": {"a": 4.06, "b": 7.258, "c": 12.043}, "sites": [["Pd", "2a", 0, 0, 0], ["Pt", "4h", 0, 0.2321, 0.5], ["Pt", "8l", 0, 0.2618, 0.1688], ["Zn", "2d", 0.5, 0, 0.5], ["Zn", "4i", 0, 0, 0.3267], ["Zn", "4j", 0.5, 0, 0.1552]]}}, "notes_on_the_results": {"notes": ["The relaxed crystal is itself among the listed phases, one from Alexandria.", "No lower state came from starting with parallel or opposed spins."]}, "run_times": {"relaxation_and_ground_state": ["The learned potential PET-MAD, first guess at the structure, which DFT may not use (12 atoms): 14 s on 4 vCPUs (AMD EPYC).", "Our DFT code, r²SCAN single point, 8 runs (12 atoms): from 13 s (48 k-points, spin-polarised) to 29 s (225 k-points, spin-polarised, light settings) on 4 vCPUs (AMD EPYC), summing to 2.8 min.", "Our DFT code, r²SCAN single point, 5 runs: from 14 s (12 atoms, 540 k-points) to 23 s (24 atoms, 150 k-points, spin-polarised, light settings) on 16 vCPUs (AMD EPYC), summing to 1.7 min.", "Our DFT code, r²SCAN relaxation (12 atoms, 243 k-points, 6 steps): 14 s on 16 vCPUs (AMD EPYC).", "Our DFT code, r²SCAN single point with band energies (12 atoms, 300 k-points, bands at 192 k-points): 18 s on 16 vCPUs (AMD EPYC).", "Our DFT code, r²SCAN single point with density of states (12 atoms, 135 k-points, 1,080-point k-mesh for the density of states): 13 s on 16 vCPUs (AMD EPYC).", "Our DFT code, r²SCAN+SOC single point with density of states (12 atoms, 135 k-points, 1,080-point k-mesh for the density of states): 42 s on 16 vCPUs (AMD EPYC).", "Together these used 62 vCPU-minutes."]}}